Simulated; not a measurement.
{"formula": "MoO3", "space_group": "Pna2_1", "property": "point defect", "of": {"defect": "Ta on Mo's site"}, "method": {"name": "HSE06 supercell at one k-point, with the atoms held where r²SCAN left them after a search in PBEsol, and corrected for its size", "program": "VASP 6.6.1, with our DFT code for the band gap and the permittivities, and pydefect 0.10.1 for the correction"}, "notes": ["Charges from +3 to −1 were calculated, in a supercell of 64 atoms whose images lie 10.6 Å apart. There, at one mean-value k-point, away from Γ, VASP relaxed 16 defect structures with PBEsol, and then, with r²SCAN, the best at each charge that the defect held. A relaxation stops, often at its first step in the second functional, once it is predicted to gain under 4 meV more in the first or 8 meV in the second, and that gain is counted. One that runs out of steps may have up to 50 meV left. The size correction (after Kumagai and Oba) uses a static permittivity of 10 to 125 by axis.", "VASP then ran HSE06 on five of the defect's structures and on the perfect cell, with the atoms held. Those are the states that were stable in r²SCAN or might become so, with any other spin that lay lowest in PBEsol but that neither of the two could hold, and the hybrid hasn't tested any other charge. The valence-band top is the perfect cell's highest level, moved by r²SCAN's step from its k-point to the true top, and the gap of 3.1 eV is HSE06's by our DFT code.", "Spin–orbit coupling is left out, though it is strong in the 5d shell of Ta, so any level or spin that involves that shell is less sure.", "The remaining notes are on the crystal's structure and ground state.", "The gap in r²SCAN is typically 20 to 30% too narrow, by our tests."], "caution": "Some of these results are doubtful; see the notes after them.", "values": {"stable_charges": null, "transition_levels": null}, "structure": {"cell": {"a": 5.587, "b": 5.423, "c": 7.163}, "sites": [["Mo", "4a", 0.0834, 0.006, 0], ["O", "4a", 0.0083, 0.9309, 0.2479], ["O", "4a", 0.1987, 0.2867, 0.4594], ["O", "4a", 0.2488, 0.271, 0.0362]], "relaxed_in": "r²SCAN", "starting_structure": "a calculated one from the Materials Project"}, "ground_state": {"method": "r²SCAN", "program": "our DFT code", "energy_above_hull_meV_per_atom": 0, "magnetic_order": "none"}, "notes_on_the_results": {"notes": ["Its levels in HSE06 aren't settled, since not every run finished soundly.", "Counting from the valence-band top, the study from r²SCAN's energies, in the same gap, has (+3/+2) at 0.04 eV; (+2/−1) at 1.33 eV. Not all of that study's levels are settled.", "These further numbers aren't settled. By HSE06's own states, at +2, +1, 0 and −1, (+2/−1) lies 1.47 eV above the valence-band top.", "The remaining notes are on the crystal's structure and ground state.", "The crystal's relaxation began in space group Pc with 16 atoms in the primitive cell, and ended within 0.03 Å of the higher symmetry of space group Pna2_1."], "on_the_method": {"known_error": "Only two deep acceptors' levels were checked, which were 0.06 and 0.13 eV deeper than measured."}}, "run_times": {"this_property": ["Our DFT code, r²SCAN single point (16 atoms, 48 k-points): 7 s on 4 vCPUs (AMD EPYC).", "Our DFT code, HSE06 single point with band energies (16 atoms, 54 k-points, bands at 3 k-points): 83 s on 16 vCPUs (AMD EPYC).", "Our DFT code, r²SCAN single point with band energies (16 atoms, 96 k-points, bands at 4 k-points): 16 s on 4 vCPUs (AMD EPYC).", "Our DFT code, r²SCAN DFPT Γ-point phonons, permittivity and Born charges with their ground state (16 atoms, 72 k-points, further k-points of its own for the field's response): 53 s on 16 vCPUs (AMD EPYC).", "Our DFT code, r²SCAN DFPT Γ-point phonons with their ground state (16 atoms, 280 k-points): 2.0 min on 16 vCPUs (AMD EPYC).", "pydefect, finite-size charge corrections, 20 runs: 2 to 3 s each on 4 vCPUs (AMD EPYC), summing to 52 s.", "Its runs, timed or not, include those on the perfect crystal, and the semilocal search for the defect's structures."]}}